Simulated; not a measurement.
{"formula": "Zr4Ti2Ga3C3", "space_group": "C2/c", "property": "orbital make-up of the electronic states", "method": {"name": "r²SCAN, with Löwdin's projections of the states", "program": "our DFT code", "known_error": "In our tests on 61 crystals, our DFT code and VASP agreed within 0.05 eV on a centre and 1 point on a share nine times in ten, but another choice of orbitals often changes a share by 10 to 60% of itself, and typically moves a centre by 0.1 eV, or by 0.3 for an early metal's d and 0.7 for a metal's p."}, "notes": ["Our DFT code projects the states on free atoms' orbitals, made orthogonal by Löwdin's method, and our own script averages over energy, so counts and shares are approximate.", "A shell's centre is the mean energy of the middle 80% of its filled states, over all its element's atoms, and its marks are the means around their 10% and 90% points. Its count includes its share of the bonds, so a formally empty shell has one too.", "Energies are from the Fermi level, and states are counted down to −17 eV. A shell may have gaps between its marks, so its centre is a mean and needn't be a level. Weight in a distant band can pull a mark far out, and the centre too.", "Densities of states are of both spins, and are converged to about 5%, except beside narrow peaks and in dips. Those at the Fermi level are averaged over about 0.1 eV, so beside a steep edge they take in its tail.", "The rest of the states lies in shells that aren't named, such as most elements' outer s, or in no orbital, as between the atoms. Most metals' empty p shells aren't projected on, so their neighbours' counts and shares take in part of that weight."], "values": {"filled_shells": {"Zr 4d": {"electrons_per_atom": 2.9, "centre_eV": -2.53, "lower_mark_eV": null, "upper_mark_eV": -0.5}, "Ti 3d": {"electrons_per_atom": 2.7, "centre_eV": -2.1, "lower_mark_eV": null, "upper_mark_eV": -0.4}, "Ga 4s": {"electrons_per_atom": 1.2, "centre_eV": -5.99, "lower_mark_eV": -8.4, "upper_mark_eV": -2.7}, "Ga 4p": {"electrons_per_atom": 2.3, "centre_eV": -2.25, "lower_mark_eV": null, "upper_mark_eV": -0.6}, "C 2p": {"electrons_per_atom": 3.3, "centre_eV": -3.21, "lower_mark_eV": -4.4, "upper_mark_eV": -2.1}}, "states_at_the_fermi_level_per_eV_per_atom": 0.42, "mean_states_per_eV_per_atom_in_ranges_from_the_fermi_level": {"−1.5 to 0 eV": 0.62, "−0.3 to 0 eV": 0.45, "0 to 0.3 eV": 0.33, "0 to 1.5 eV": 0.41}, "shares_at_the_fermi_level_percent": {"Zr 4d": 48, "Ti 3d": 24, "Ga 4p": 19, "C 2p": 4, "Ga 4s": 1, "the rest": 4}, "states_at_the_fermi_level_per_eV_per_atom_of_its_element": {"Zr 4d": 0.6, "Ti 3d": 0.6, "Ga 4s": 0.024, "Ga 4p": 0.31, "C 2p": 0.063}}, "structure": {"cell": {"a": 9.765, "b": 5.635, "c": 14.079, "beta": 103.25}, "sites": [["Zr", "8f", 0.1144, 0.0813, 0.0945], ["Zr", "8f", 0.2179, 0.0842, 0.4056], ["Ti", "8f", 0.0583, 0.4156, 0.921], ["Ga", "4e", 0, 0.8639, 0.25], ["Ga", "8f", 0.1402, 0.4432, 0.2498], ["C", "4c", 0.25, 0.25, 0], ["C", "8f", 0.0812, 0.2565, 0.5]], "relaxed_in": "r²SCAN", "starting_structure": "a calculated one from the Open Quantum Materials Database"}, "ground_state": {"method": "r²SCAN", "program": "our DFT code", "energy_above_hull_meV_per_atom": 38, "magnetic_order": "none"}, "notes_on_the_results": {"notes": ["Part of Zr 4d lies far down, among the s bands, which pull its lower mark down to −7.4 eV, so that isn't given as a value.", "Part of Ti 3d lies far down, among the s bands, which pull its lower mark down to −6.0 eV, so that isn't given as a value.", "Part of Ga 4p lies far down, among the s bands, which pull its lower mark down to −6.5 eV, so that isn't given as a value.", "Within 1.5 eV of the Fermi level the density of states, per eV and atom and averaged over about 0.1 eV, is highest (0.98) at −1.25 eV. It stays above half of that from −1.68 to −0.63 eV, which reaches beyond those 1.5 eV. Within 1.5 eV of the Fermi level it is lowest (0.30) at +0.20 eV."]}, "run_times": {"this_property": ["Our DFT code, r²SCAN single point with density of states (24 atoms, 192 k-points, 980-point k-mesh for the density of states): 3.2 min on 16 vCPUs (Intel Xeon)."]}}